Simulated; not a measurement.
{"material": "amorphous Hf₅₈Al₁₆La₁₃Ti₁₃ oxide", "family": "amorphous high-κ oxides", "design": {"base": "Hf", "second": "Al", "second_percent": 16, "third": "Ti", "third_percent": 13, "fourth": "La", "fourth_percent": 13, "nitrogen": 0}, "nominal_atomic_percent": {"Al": 5.6, "Hf": 20.32, "La": 4.55, "O": 64.97, "Ti": 4.55}, "method": "One cell of this glass, which learned potentials quenched from the melt and DFT then relaxed. One cell's values scatter about the glass's. Springs kept the hot anions from pairing. So fast a quench leaves more disorder than a real glass has, and the composition may really crystallise or unmix. VASP then calculated the cells in r²SCAN+rVV10 at one k-point, without spin. A cell counts as relaxed if no force is over 0.15 eV/Å. A learned potential proposes how the ions follow a strain or a field, and directions in which it slides are pinned. That can leave one cell's modulus a fifth too high. The moduli are Voigt's averages, an upper bound. Neighbours are counted within 1.32 times the cation's usual distance to its three nearest anions, and their means are over the cations. The mean bond length averages each kind of bond's median. The formation energy is from the elements' crystals and molecules, whose runs had their own cutoff and k-meshes, with no correction. The electrons' responses are plain r²SCAN's. The spectrum is of independent electrons on a finer mesh, with the empty bands raised by HSE06's shift. Tauc's line is fitted where α is 30,000 to 200,000 per cm, and no gap is given where it ends well below the cells' lowest transitions. The index is at 633 nm, from ε∞ in a finite field, with that spectrum's dispersion.", "check_against_measurements": {"summary": "Against measurements on dense films and bulk glasses of oxides and oxynitrides, this method's mean error, and its root-mean-square error in a change, were: density 1% low and 5% (45 cases); Young's modulus 18% low and 21% (29 cases); index 1% high and 3% (34 cases); dielectric constant κ 3% low and 37% (76 cases); Tauc gap 13% low and 23% (31 cases, and 1 with no value). Over amorphous materials of all sorts, they were 1% high and 2% for 50 bond lengths, and 1% high and 13% for 53 coordination numbers. No formation energy or thermal conductivity was compared.", "properties": {"density": {"bar": "met", "least_change_taken_as_resolved": "12%"}, "Young's modulus": {"bar": "missed, with an error in a change of 21% (23% among films), against a bar of 11% and 64% for predicting no change", "least_change_taken_as_resolved": "26%"}, "refractive index": {"bar": "missed, with an error in a change of 4.1% among films, against a bar of 3.5% and 19% for predicting no change", "least_change_taken_as_resolved": "7%"}, "dielectric constant κ": {"bar": "missed, with an error in a change of 37% (45% among films), against a bar of 15% and 90% for predicting no change", "least_change_taken_as_resolved": "57%"}, "Tauc gap": {"bar": "missed, with an error in a change of 23%, against a bar of 9% and 39% for predicting no change", "least_change_taken_as_resolved": "26%"}, "mean bond length": {"bar": "missed, with an error in a change of 2.7% among films, against a bar of 2% and 22% for predicting no change", "least_change_taken_as_resolved": "4%"}, "mean coordination number": {"bar": "missed, with an error in a change of 13% (15% among films), against a bar of 10% and 69% for predicting no change", "least_change_taken_as_resolved": "17%"}}}, "atoms_in_the_cell": {"Al": 5, "Hf": 20, "La": 5, "O": 63, "Ti": 4}, "density_g_per_cm3": 7.592, "youngs_modulus_gpa": 136.939, "mean_coordination": 6.206, "mean_bond_length_angstrom": 2.134, "formation_energy_ev_per_atom": -3.652, "static_dielectric_constant": 16.804, "refractive_index": 2.052, "tauc_gap_ev": 4.681, "bulk_modulus_gpa": 114.589, "shear_modulus_gpa": 52.635, "electronic_dielectric_constant": 4.087, "hse06_gap_between_levels_at_gamma_ev": 4.528, "failures": [], "structure_from_the_learned_potential": {"cubic_cell_side_angstrom": 10.773, "positions_angstrom": {"Al": [[0.517, 1.393, 4.007], [1.093, 6.364, 5.607], [1.813, 3.698, 0.68], [5.982, 7.973, 4.986], [4.463, 6.268, 7.026]], "Hf": [[9.741, 3.806, 6.474], [2.249, 3.472, 5.442], [0.448, 8.937, 3.154], [9.013, 4.06, 9.859], [10.252, 1.596, 1.116], [5.161, 2.749, 7.268], [3.537, 10.583, 4.409], [0.584, 6.59, 0.883], [2.308, 0.192, 1.314], [4.141, 2.446, 2.675], [10.153, 4.674, 3.462], [0.846, 9.306, 9.903], [7.883, 9.52, 10.513], [9.229, 0.519, 7.763], [8.69, 10.043, 4.927], [1.769, 5.761, 8.442], [0.959, 9.295, 6.618], [3.839, 8.394, 9.295], [6.185, 9.726, 7.65], [7.153, 1.425, 1.699]], "La": [[5.074, 4.945, 10.2], [8.987, 7.191, 8.083], [6.553, 4.887, 4.127], [4.419, 8.286, 1.957], [1.494, 2.08, 8.728]], "O": [[0.859, 4.759, 1.74], [9.165, 8.928, 3.359], [8.759, 3.785, 4.725], [4.592, 6.228, 3.088], [5.406, 2.292, 0.931], [6.501, 3.175, 5.831], [2.866, 9.37, 0.145], [8.471, 2.651, 0.732], [3.535, 4.263, 1.499], [10.07, 5.728, 10.221], [7.177, 8.38, 8.89], [2.114, 9.036, 8.325], [6.291, 10.666, 0.572], [2.324, 4.299, 9.829], [7.9, 7.928, 0.978], [9.682, 8.998, 9.561], [4.099, 0.427, 2.268], [8.444, 5.388, 2.616], [9.542, 9.34, 6.727], [8.829, 4.866, 7.914], [6.994, 7.382, 3.641], [8.434, 1.018, 5.998], [1.471, 7.201, 9.938], [10.405, 6.869, 2.747], [0.398, 8.663, 1.102], [5.64, 6.428, 5.715], [0.2, 3.019, 10.612], [2.734, 5.805, 6.409], [7.265, 4.797, 10.187], [3.248, 1.198, 10.258], [1.074, 8.011, 4.907], [2.415, 9.563, 2.974], [0.748, 0.429, 10.637], [4.822, 8.206, 7.4], [0.5, 0.292, 2.446], [4.808, 1.367, 4.515], [10.765, 10.535, 4.781], [4.792, 9.041, 4.31], [0.387, 2.562, 5.453], [4.901, 10.176, 9.142], [3.632, 6.426, 8.657], [4.862, 7.371, 10.714], [0.41, 0.058, 8.025], [2.512, 10.307, 6.007], [5.101, 4.682, 7.715], [10.384, 2.602, 2.921], [0.93, 4.183, 7.321], [5.874, 0.764, 6.655], [3.202, 2.575, 6.96], [10.243, 5.571, 5.426], [5.568, 2.314, 9.127], [9.621, 2.436, 8.246], [7.102, 9.049, 5.856], [1.529, 5.116, 4.23], [3.821, 3.904, 4.141], [2.317, 1.722, 4.136], [8.808, 0.16, 0.972], [7.656, 0.09, 8.83], [0.593, 7.124, 7.283], [2.377, 6.896, 1.946], [7.538, 0.484, 3.62], [2.198, 2.214, 1.572], [6.332, 2.693, 3.179]], "Ti": [[5.005, 1.021, 10.263], [3.025, 5.421, 2.873], [8.44, 7.294, 2.547], [6.597, 1.563, 4.95]]}}, "structure_relaxed_by_dft": {"cubic_cell_side_angstrom": 10.699, "positions_angstrom": {"Al": [[0.517, 1.377, 3.991], [1.054, 6.305, 5.594], [1.803, 3.682, 0.675], [5.927, 7.888, 4.994], [4.384, 6.175, 6.986]], "Hf": [[9.609, 3.714, 6.393], [2.216, 3.482, 5.43], [0.475, 8.868, 3.137], [9.024, 4.026, 9.739], [10.175, 1.589, 1.112], [5.138, 2.701, 7.197], [3.54, 10.563, 4.423], [0.645, 6.596, 0.867], [2.302, 0.202, 1.33], [4.101, 2.463, 2.665], [10.099, 4.661, 3.411], [0.82, 9.287, 9.816], [7.82, 9.416, 10.431], [9.128, 0.495, 7.713], [8.611, 9.96, 4.885], [1.639, 5.686, 8.467], [0.948, 9.239, 6.564], [3.732, 8.253, 9.266], [6.076, 9.616, 7.604], [7.087, 1.397, 1.66]], "La": [[5.105, 4.891, 10.12], [8.861, 7.111, 7.925], [6.518, 4.863, 4.07], [4.465, 8.316, 1.947], [1.488, 2.051, 8.645]], "O": [[0.806, 4.744, 1.685], [9.116, 8.876, 3.322], [8.689, 3.724, 4.612], [4.6, 6.243, 3.073], [5.36, 2.293, 0.899], [6.525, 3.181, 5.82], [2.875, 9.338, 0.174], [8.402, 2.63, 0.69], [3.502, 4.287, 1.503], [10.314, 5.653, 9.869], [7.082, 8.284, 8.828], [2.095, 9.006, 8.25], [6.212, 10.539, 0.583], [2.339, 4.22, 9.759], [7.784, 7.845, 0.972], [9.597, 8.869, 9.491], [4.111, 0.446, 2.291], [8.384, 5.365, 2.554], [9.476, 9.284, 6.676], [8.695, 4.797, 7.814], [6.947, 7.35, 3.642], [8.411, 1.047, 5.927], [1.644, 7.237, 9.925], [10.345, 6.832, 2.714], [0.385, 8.641, 1.082], [5.586, 6.33, 5.688], [0.193, 3.008, 10.535], [2.671, 5.679, 6.353], [7.345, 4.883, 10.156], [3.216, 1.221, 10.177], [1.09, 7.94, 4.885], [2.425, 9.535, 2.999], [0.747, 0.45, 10.578], [4.735, 8.087, 7.341], [0.49, 0.286, 2.438], [4.761, 1.471, 4.538], [10.693, 10.446, 4.759], [4.791, 9.018, 4.336], [0.381, 2.498, 5.455], [4.81, 10.067, 9.086], [3.549, 6.313, 8.597], [4.814, 7.268, 10.676], [0.369, 0.041, 8.02], [2.482, 10.317, 6.002], [5.092, 4.626, 7.687], [10.335, 2.59, 2.903], [0.848, 4.135, 7.284], [5.848, 0.722, 6.573], [3.172, 2.578, 6.933], [10.119, 5.527, 5.402], [5.593, 2.255, 9.036], [9.515, 2.406, 8.218], [7.091, 8.904, 5.87], [1.474, 5.085, 4.185], [3.8, 3.935, 4.134], [2.31, 1.74, 4.094], [8.733, 0.145, 0.936], [7.554, 0.058, 8.764], [0.578, 7.091, 7.253], [2.341, 6.914, 1.998], [7.461, 0.456, 3.575], [2.198, 2.218, 1.564], [6.291, 2.677, 3.137]], "Ti": [[4.959, 0.989, 10.169], [3.042, 5.434, 2.892], [8.377, 7.254, 2.531], [6.586, 1.596, 4.888]]}}, "run_times": ["melt and quench on the learned potential PET-MAD-S 1.6 (with VASP's single points, to correct its pressure), 6 runs (97 to 100 atoms): 6,806 to 8,189 s each on 4 vCPUs (AMD EPYC).", "r²SCAN+rVV10 relaxation in VASP, 6 runs (97 to 100 atoms): 324 to 3,213 s each on 16 vCPUs (AMD EPYC, Intel Xeon).", "r²SCAN response to a field in VASP, 4 runs (97 to 100 atoms): 2,064 to 2,753 s each on 16 vCPUs (AMD EPYC).", "r²SCAN+rVV10 force constants in VASP, 4 runs (97 to 100 atoms): 929 to 1,442 s each on 16 vCPUs (AMD EPYC).", "r²SCAN+rVV10 elastic constants in VASP, 6 runs (97 to 100 atoms): 1,057 to 3,816 s each on 16 vCPUs (AMD EPYC, Intel Xeon).", "HSE06 levels in VASP, 4 runs (97 to 100 atoms): 220 to 469 s each on 16 vCPUs (AMD EPYC, Intel Xeon).", "r²SCAN optical spectrum in VASP, 4 runs (97 to 100 atoms): 1,136 to 1,604 s each on 16 vCPUs (AMD EPYC)."]}